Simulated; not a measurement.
{"formula": "VW4Mo4", "space_group": "Fmmm", "property": "optical response and colour of a metal", "method": {"name": "r²SCAN", "program": "dft", "known_error": "In our tests on 21 metals, its reflectance near 633 nm missed the measured one by 4 percentage points in the median, but by 19 to 28 in copper, TiN and AuAl₂, and in an earlier test by 38 in VN."}, "notes": ["The spectrum is that of independent particles, without local fields or spin–orbit coupling. The free electrons' damping isn't calculated, but taken as 0.1 eV. The transitions between bands are smeared by 0.1 eV, and their lifetimes, which would smooth peaks and dips, are left out.", "A reflectance is a flat surface's at normal incidence, and the colour is that of its mirror reflection in daylight. They and ε are means over polarisations. The film is free-standing and has that mean ε, and the sunlight is AM1.5G. The sphere is far smaller than the wavelength, and a value for a range is a mean over photon energy.", "The lowest plasmon is taken as the first energy at which ε₁ rises through zero with an ε₂ under 2, or under 5 if that zero is sharp. The strongest peak of energy loss can lie far higher. Over 8 eV ε₁ often grazes zero, so the plasmon can be many eV wide, and another zero could have counted. Its energy hasn't been tested against measurement."], "structure": {"cell": {"a": 4.442, "b": 9.422, "c": 13.316}, "sites": [["V", "4a", 0, 0, 0], ["W", "8h", 0, 0.334, 0], ["W", "8i", 0, 0, 0.3338], ["Mo", "16m", 0, 0.1664, 0.1656]], "relaxed_in": "r²SCAN", "starting_structure": "a calculated one from the Alexandria database"}, "values": {"unscreened_plasma_energy_of_free_electrons_eV": 7.13, "least_unscreened_plasma_energy_over_polarisations_eV": 6.88, "polarisation_of_plasmon_and_onset": "none, as they are those of the mean ε", "lowest_plasmon_eV": 10.91, "interband_onset_eV": null, "reflectance_percent": {"450 nm": 57, "550 nm": 56, "633 nm": 58, "650 nm": 59}, "permittivity_at_633_nm": {"ε1": -0.46, "ε2": 26}, "interband_ε2": {"0.5 eV": 24, "0.75 eV": 22, "1 eV": 28, "1.25 eV": 29, "1.5 eV": 31, "2 eV": 25, "3 eV": 21, "5 eV": 26}, "plasmonic_quality_−ε1/ε2_at_633_nm": 0.02, "colour_CIELAB": {"L*": 80, "a*": 2, "b*": 0, "C*": 2}, "sunlight_absorbed_by_an_opaque_piece_percent": 36, "daylight_through_a_10_nm_film_percent": 17, "width_of_hyperbolic_range_eV": 0.0, "absorption_of_a_small_sphere_in_water_um2_per_um3": {"400 to 700 nm": 10, "700 to 1350 nm": 4.3}, "mean_interband_ε2_from_800_to_2500_nm": 26}, "ground_state": {"method": "r²SCAN", "program": "dft", "energy_above_hull_meV_per_atom": 7, "magnetic_order": "none"}, "notes_on_the_results": {"notes": ["The free electrons' plasma energy is 7.13 eV (7.2 along a, 7.3 along b and 6.9 along c). The mean ε₁ first rises through zero at 1.99 eV, but with an ε₂ of 26 that is too damped to count as a plasmon. The lowest zero that is sharp, or has little loss, is the plasmon at 10.91 eV.", "Up to 8 eV, the mean ε₂ of the transitions between bands has local peaks of 31 at 1.6 eV and 26 at 4.9 eV. It is already over 1 at 0.3 eV, the lowest energy that is looked at, so no onset is given. A clear window, in which it stays under 1 just above the plasmon, is looked for only where the plasmon lies under 5 eV.", "The absorption of a small sphere of it in water has no strong, clear peak between 0.5 and 5 eV, but rises to 21 μm² per μm³ by 5 eV. The sphere's plasmon needs ε₁ near −3.5 and a small ε₂.", "From 4.50 eV to 4.73 eV, ε₁ is negative for one polarisation and positive for another, and that is the widest of several such stretches. But to count as hyperbolic it has to be larger in size than ε₂ in both, and no such range is 0.05 eV wide. Within that stretch it comes nearest at 4.64 eV, where ε is −1.3 + 23i along a, −0.53 + 24i along b and 1.3 + 24i along c."]}, "run_times": {"this_property": ["r²SCAN single point with independent-particle optics (9 atoms, 480 k-points, 240-point k-mesh for the optics, 153 bands, k·p interpolation between the k-points): 3.2 min on 4 vCPUs (AMD EPYC)."]}}